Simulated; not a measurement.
{"formula": "La2Au3ZnSn4", "space_group": "P-4m2", "property": "Mössbauer parameters", "of": {"nucleus": "119Sn"}, "method": {"name": "r²SCAN", "program": "dft", "known_error": "In our tests its isomer shifts missed 27 measured ones by 0.12 mm/s on average, and its splittings were typically a quarter off, and too large for tin(II)."}, "notes": ["The parameters are for atoms at rest. Velocities are for the γ ray of 23.87 keV. The splitting has the sign of eQVzz, for the excited level's tabulated quadrupole moment Q of −132 mb (Stone, IAEA, INDC(NDS)-0833, 2021). A site's number counts its element's sites in the structure's order.", "The isomer shift is against CaSnO₃ or SnO₂, from the density at the nucleus by a straight line that is fitted to the measured shifts of 27 sites. How well it ranks similar crystals hasn't been tested.", "Spin–orbit coupling is left out, which can move the gradients at and beside Au and Sn. In our tests it moved some heavy elements' by next to nothing, and Bi's in Bi₂Se₃ by over half."], "structure": {"cell": {"a": 4.575, "c": 11.535}, "sites": [["La", "2g", 0, 0.5, 0.2377], ["Au", "1a", 0, 0, 0], ["Au", "2g", 0, 0.5, 0.6412], ["Zn", "1b", 0.5, 0.5, 0], ["Sn", "1c", 0.5, 0.5, 0.5], ["Sn", "1d", 0, 0, 0.5], ["Sn", "2g", 0, 0.5, 0.8701]], "relaxed_in": "r²SCAN", "starting_structure": "a calculated one from the Alexandria database"}, "values": {"sites": {"Sn1": {"isomer_shift_mm_per_s": 2.09, "quadrupole_splitting_mm_per_s": 1.15, "Vzz_1e21_V_per_m2": -13.9, "asymmetry": 0, "Vzz_axis": "along c"}, "Sn2": {"isomer_shift_mm_per_s": 2.1, "quadrupole_splitting_mm_per_s": 1.19, "Vzz_1e21_V_per_m2": -14.3, "asymmetry": 0, "Vzz_axis": "along c"}, "Sn3": {"isomer_shift_mm_per_s": 1.67, "quadrupole_splitting_mm_per_s": 0.08, "Vzz_1e21_V_per_m2": -1.0, "asymmetry": 0.19, "Vzz_axis": "at right angles to c"}}, "mean_isomer_shift_mm_per_s": 1.89}, "ground_state": {"method": "r²SCAN", "program": "dft", "energy_above_hull_meV_per_atom": 10, "magnetic_order": "none"}, "notes_on_the_results": {"notes": ["By Löwdin's projections, Sn1's valence shell holds 1.53 s and 2.87 p electrons, of which the p orbital along the axis of Vzz holds 1.13 electrons, and the two across it 0.87 each on average; Sn2's valence shell holds 1.54 s and 2.87 p electrons, of which the p orbital along the axis of Vzz holds 1.13 electrons, and the two across it 0.87 each on average; Sn3's valence shell holds 1.49 s and 3.39 p electrons, of which the p orbital along the axis of Vzz holds 1.11 electrons, and the two across it 1.14 each on average. These counts move charge from anions to cations, so they compare only between sites with like neighbours, and to about 0.03 electron. In our tests such counts followed large changes of a gradient, but not always those of about 10%. In a few test crystals an s electron was worth about +3.6 mm/s of shift, and a p electron −0.4."]}, "run_times": {"this_property": ["r²SCAN single point with electric field gradients, 2 runs (10 atoms): 17 s (768 k-points) and 32 s (1,620 k-points) on 16 vCPUs (AMD EPYC).", "r²SCAN single point (10 atoms, 384 k-points): 47 s on 4 vCPUs (AMD EPYC).", "Together these used 16 vCPU-minutes."]}}